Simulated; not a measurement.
{"what": "Modifying a surface, as before an etch: added HF, on α-quartz SiO₂(0001) with 9.7 F per nm²", "coverage": "8 HF molecules in the cell, which is 5.6 per nm², or 8/7 for each (1×1) cell of the unreconstructed face", "series": "The coverage changes, through 1, 2, 4, 6 and 8 in the cell.", "method": "Plane-wave PAW DFT in our DFT code, with a smooth cutoff centred on 570 eV, a Γ-centred 2×2 mesh, a dipole correction, and Gaussian smearing of 0.02 eV, extrapolated to zero. Slabs and gases were relaxed in r²SCAN+rVV10. RPBE, rev-vdW-DF2 and HSE06 are single points on the r²SCAN+rVV10 structures and lattice, and of those only rev-vdW-DF2 has dispersion. The cell keeps the untreated lattice, so a modified layer can be strained. Energies have no zero-point, thermal or spin–orbit terms, and none is a barrier. Each slab's energy had a search for lower electronic states, spin-polarised ones included (a lighter one in HSE06). Each gas is the lowest of a few shapes, in each functional's own lowest spin, which needn't be the measured ground state.", "starting_surface": "F₁₄H₁₄O₇₀Si₃₅, over 143.6 Å². The slab was cut from the bulk crystal, with five planes of Si. Its lowest layers are held at the bulk's places, and their cut bonds are capped with OH. Its top was annealed with the learned potential PET-MAD-S 1.6, and r²SCAN+rVV10 then chose among several forms. Its highest filled level lies at its back.", "search": "Basin hopping with short anneals, on the learned potentials PET-MAD-XS and PET-MAD-S (1.6), which have no spin, tried 10,297 structures, with the added atoms on the surface, in its bonds and beneath it. From the lowest, 400 more were tried on another learned potential. The surface's own atoms could move, but none was added or lost. A structure didn't count if a molecule had come off (but for a hydride that hydrogen bonds hold), if two like added atoms had bonded, if one lay among the held atoms, or if it stood over 6 Å above the starting top. DFT calculated 20 of them and relaxed 20, with PET-MAD-S choosing the optimiser's steps. The lowest in this cell needn't be the real surface's form, nor one that it can reach.", "known_errors": "This surface's values haven't been checked against measurements. On elemental metals, r²SCAN+rVV10 overbound 14 measured adatoms by a mean 12% of their bonds (0.41 eV), and RPBE erred by 5%. Against nine measured enthalpies of reactions among main-group gases, the bare electronic energies were off by a mean 2% (0.16 eV) in r²SCAN+rVV10, 8% in RPBE, 5% in rev-vdW-DF2 and 2% in HSE06. Against four of tungsten's fluorides, which also lack spin–orbit coupling, r²SCAN+rVV10 overbound by a mean 7% (0.9 eV). Removal energies haven't been checked against measurements, and aren't etch rates. They can jump by several eV between coverages, with how well the hole heals. Of about 1,600 whose remaining atoms another calculation also reached, a fifth were over 10% lower with the rest in its lowest known form. RPBE's removal energies can be far below the others'. In one test each on Si, TiN and HfO₂, relaxing the slabs in RPBE at its own volume raised them by 1, 5 and 19% (up to 0.65 eV), which closed under a fifth of that difference. A second search, twice as hard and from another seed, ended over 0.05 eV a cell above or below the first in 3 of 78 plain overlayers, and in 33 of 76 rebuilt layers. Those 33 differed by a median 3% of the mean reaction energy (0.04 eV), and four by over 10%. On the same structures and one k-point, VASP differed from our DFT code by a mean 0.7% in both 173 reaction energies (0.01 eV) and 100 removal energies (0.03 eV). Lower structures can still have been missed. A rebuilt layer's shift of levels depends on the structure that its search ended in, which all the methods share. In 76 such layers a second search moved it by a mean 22% (0.24 eV) in r²SCAN+rVV10, and by up to 2 eV, with a change of sign. It moved 78 plain overlayers' shifts by a mean 4%, and seven of those by 0.05 to 0.5 eV.", "lowest_structure_in_r²SCAN+rVV10": "Back bonds broken in the cell: 4. Added atoms that lie beneath a neighbour, other than H on N, O or a halogen: 0. Atoms other than H, N, O, S and halogens that lie over 1.2 Å from the starting places that they best match: 1 Si (up to 1.2 Å). Still whole: 4 of the 8 HF. Formed, and still on the surface: 2 H₂O.", "reaction_energies_eV (negative is downhill)": [{"reaction": "HF(g) → HF(surface, split or whole)", "mean_from_the_starting_surface": {"r²SCAN+rVV10": -0.61, "RPBE": -0.35, "rev-vdW-DF2": -0.53, "HSE06": -0.47}, "methods_on_its_sign": "they agree", "mean_from_6_to_8_in_the_cell": {"r²SCAN+rVV10": -0.64, "RPBE": -0.4, "rev-vdW-DF2": -0.55, "HSE06": -0.5}}], "taking_off_an_atom": {"about": "The energy to take one atom of the surface into the gas, alone or with ligands from within 5 Å. PET-MAD-S ranked up to 12 unlike atoms that have enough within that reach, mostly with only their own and the nearest others, and DFT relaxed what the easiest of those left behind. That had no further search, so each value is an upper bound on its reaction's energy in this cell. A lone atom was taken from a modified site. Bonds and moves are net changes, since a like atom can drop into the hole. Only these products were tried.", "from_this_surface": [{"leaves_as": "SiF₄(g)", "its_unpaired_electrons_in_r²SCAN+rVV10": 0, "energy_eV": {"r²SCAN+rVV10": 0.65, "RPBE": 0.15, "rev-vdW-DF2": 0.6, "HSE06": 0.38}, "methods_on_the_sign": "they agree", "bonds_cut": {"Si–O": 2, "Si–F": 1, "F–H": 3}, "net_bonds_gained_by_the_rest": {"O–H": 2, "F–H": 1}, "its_ligands": "It had 2 of its 4 ligands, but by the net change it left 1 of those behind, and took 3 from other atoms.", "atoms_tried": 6, "largest_move_of_the_rest_Å": 6.24}, {"leaves_as": "H₂O(g)", "its_unpaired_electrons_in_r²SCAN+rVV10": 0, "energy_eV": {"r²SCAN+rVV10": 1.04, "RPBE": 0.51, "rev-vdW-DF2": 0.95, "HSE06": 0.8}, "methods_on_the_sign": "they agree", "its_ligands": "It had 2 of its 2 ligands already.", "atoms_tried": 2, "largest_move_of_the_rest_Å": 1.85}]}, "the_modified_layer": {"about": "All in r²SCAN+rVV10, as means over each group. For the surface's own atoms, two numbers are the values before and after the modification. Bonds are judged by distance. A back bond joins two of the starting surface's atoms, other than H and terminal groups, and counts as broken once it's 25% longer or another atom has gone into it. ICOHP (more negative for a stronger covalent bond, and not a bond energy) and the bond order ICOBI come from our DFT code's own, still provisional projection, and compare only between bonds of the same elements. Bader's charges are left out where their basins are in doubt. Löwdin's depend on the projection, and show only trends.", "added_atoms": [{"atoms": "4 F, bonded to 1 Si", "height_over_those_Å": 0.82, "Bader_charge_e": -0.86, "Löwdin_charge_e": -0.46, "F–Si": {"length_Å": 1.57, "ICOHP_eV": -9.2, "ICOBI": 0.68}}, {"atoms": "4 F, bonded to 1 H", "height_over_those_Å": 0.12, "Bader_charge_e": -0.78, "Löwdin_charge_e": -0.48, "F–H": {"length_Å": 0.988, "range_Å": [0.95, 1.02], "ICOHP_eV": -8.38, "ICOBI": 0.57}}, {"atoms": "4 H, bonded to 1 F", "height_over_those_Å": -0.12, "Bader_charge_e": 0.74, "Löwdin_charge_e": 0.47, "H–F": {"length_Å": 0.988, "range_Å": [0.95, 1.02], "ICOHP_eV": -8.38, "ICOBI": 0.57}}, {"atoms": "4 H, bonded to 1 O", "height_over_those_Å": -0.03, "Bader_charge_e": 0.64, "Löwdin_charge_e": 0.43, "H–O": {"length_Å": 0.971, "ICOHP_eV": -9.29, "ICOBI": 0.76}}], "lowest_and_highest_added_atom_over_the_starting_top_Å": [-2.65, 2.52], "mean_distance_to_the_nearest_like_added_atom_Å": {"F": 3.3, "H": 1.81}, "the_surface's_atoms": [{"atoms": "2 lifted O, bonded to 2 H of the added atoms", "rise_Å": 4.11, "Bader_charge_e": [-1.68, -1.21], "change_of_Löwdin_charge_e": 0.19, "back_bonds_an_atom": {"before": 2.0, "kept": 0.0, "broken": 2.0}}, {"atoms": "4 Si, bonded to 1 F of the added atoms", "rise_Å": 0.4, "Bader_charge_e": [3.37, 3.38], "change_of_Löwdin_charge_e": 0.06, "back_bonds_an_atom": {"before": 3.0, "kept": 2.0, "broken": 1.0}, "kept_back_bonds": {"to": "O", "length_Å": [1.61, 1.603], "ICOHP_eV": [-9.15, -9.29], "ICOBI": [0.76, 0.774]}}], "broken_back_bonds_in_the_cell": 4, "held_by_hydrogen_bonds_alone": {"H₂O": 2, "HF": 4}}, "levels_eV": {"about": "The edges are the highest filled and lowest empty levels on the mesh, from the vacuum over the top face. The whole slab's are often states of its untreated back, so the upper half's take only levels with a third or more of their weight above about the starting slab's middle, and can jump by 1 eV or more as a level crosses that share. They are a thin slab's, which may be surface states, and aren't the bulk's ionisation energy or electron affinity.", "edges": {"r²SCAN+rVV10": {"before": {"whole_slab": [-9.33, -2.79], "upper_half": [-9.57, -2.05]}, "after": {"whole_slab": [-9.29, -3.07], "upper_half": [-9.29, -2.35]}}, "HSE06": {"before": {"whole_slab": [-10.29, -2.57], "upper_half": [-10.51, -1.88]}, "after": {"whole_slab": [-10.33, -2.86], "upper_half": [-10.33, -2.17]}}}, "rise_of_the_vacuum_level_over_the_held_atoms'_potential": {"r²SCAN+rVV10": 0.29, "RPBE": 0.29, "rev-vdW-DF2": 0.29, "HSE06": 0.29}}, "other_structures": {"others_that_r²SCAN+rVV10_relaxed_to_within_0.01_to_0.2_eV_a_cell": 2, "some_with_other_sites_or_bonds (which needn't be the next lowest)": [{"r²SCAN+rVV10_energy_above_this_one_eV_a_cell": 0.09, "added_atoms": "5 F bonded to 1 Si; 4 H bonded to 1 O; 3 F bonded to 1 H; 3 H bonded to 1 F; 1 H bonded to 2 O. Broken bonds of the surface's own: 4."}]}, "structure": {"about": "Relaxed in r²SCAN+rVV10, in Cartesian Å, and without its 63 deepest atoms.", "cell": [[12.878, 0.0, 0.0], [-6.439, 11.153, 0.0], [0.0, 0.0, 29.0]], "added": ["F 9.78 2.33 14.05", "H 9.88 1.39 13.89", "H -1.81 3.48 13.85", "F 0.78 7.49 13.73", "F 3.78 11.06 13.60", "H 0.08 7.00 13.30", "H -0.37 3.43 13.30", "H 3.19 10.31 13.27", "H 1.87 8.68 13.17", "H -1.04 5.24 13.11", "F -1.00 6.16 12.66", "H 3.21 8.57 12.40", "F -0.51 1.50 12.27", "F 7.05 7.85 12.26", "F 4.11 6.93 8.97", "F 9.66 0.54 8.89"], "others": ["O -1.00 4.01 13.73", "O 2.54 9.20 12.68", "F 1.02 4.40 11.55", "F 4.66 7.66 11.52", "F 9.21 6.12 11.50", "F -4.58 10.91 11.48", "F 5.51 2.95 11.48", "F -0.08 9.34 11.45", "F 10.02 1.43 11.31", "Si 6.14 7.32 11.11", "Si 11.49 0.98 11.08", "F 5.14 10.56 11.01", "F 6.24 5.76 11.00", "F -2.32 4.11 10.72", "F 6.74 0.88 10.68", "F 1.28 7.32 10.68", "F -3.38 8.84 10.63", "F 2.27 2.45 10.58", "Si -2.94 5.49 10.27", "Si 0.68 8.71 10.24", "Si 6.19 2.29 10.24", "Si 1.66 3.86 10.22", "Si -3.92 10.26 10.22", "O 6.55 7.96 9.72", "O -0.79 1.56 9.72", "O 2.84 4.82 9.72", "O 7.41 3.18 9.71", "O 1.89 9.63 9.71", "O -1.76 6.40 9.70", "O -2.70 11.14 9.68", "O 8.84 5.27 9.10", "O 0.54 3.71 9.08", "O 5.11 2.11 9.06", "O -5.03 10.12 9.05", "O -0.37 8.50 9.03", "Si -0.46 2.56 8.51", "Si 7.83 4.16 8.51", "Si 6.88 8.95 8.50", "Si -1.39 7.38 8.48", "Si 4.12 0.98 8.47", "Si 3.19 5.76 8.46", "Si 2.25 10.54 8.44", "O -1.78 3.25 7.89", "O 5.54 9.61 7.89", "O 6.53 4.87 7.87", "O 2.81 1.69 7.86", "O -2.70 8.07 7.86", "O 1.86 6.44 7.85", "O 7.37 0.08 7.84", "O 8.55 3.32 7.33", "O 3.96 4.93 7.32", "O 7.61 8.12 7.32", "O 0.25 1.74 7.32", "O 2.99 9.68 7.29", "O -0.69 6.52 7.29", "O 4.82 0.15 7.28", "Si 10.01 3.07 6.71", "Si 5.43 4.67 6.70", "Si 4.47 9.44 6.70", "Si -3.80 7.86 6.69", "Si 1.71 1.48 6.69", "Si 0.77 6.25 6.67", "Si -0.15 11.03 6.66", "O 5.47 3.17 6.10", "O 9.13 6.36 6.09", "O -4.67 11.14 6.08", "O 10.05 1.58 6.08", "O 4.52 7.95 6.08", "O 0.83 4.76 6.08", "O -0.09 9.53 6.08"]}, "run_times": ["r²SCAN+rVV10 relaxation of the starting surface in our DFT code, with other functionals' single points (133 atoms): 378 s on 16 vCPUs (AMD EPYC).", "r²SCAN+rVV10 relaxations of a gas in our DFT code, with other functionals' single points, 3 runs (2 to 5 atoms): 69 to 1,851 s each on 8 vCPUs (AMD EPYC).", "relaxations with the treatment undone, on the learned potential PET-MAD-S (1.6): 25 s on 16 vCPUs (AMD EPYC 9755).", "HSE06 single points in our DFT code, from r²SCAN+rVV10's states (133 atoms): 1,009 s on 32 vCPUs (AMD EPYC 9755).", "basin hopping on the learned potentials PET-MAD-XS and PET-MAD-S (1.6), 2 runs (149 atoms): 5,943 to 7,039 s each on 16 vCPUs (Intel Xeon).", "random changes to structures, with no calculation, 2 runs: 8 to 9 s each on 4 vCPUs (Intel Xeon).", "relaxations with a learned potential, and not DFT, 2 runs (149 atoms): 52 to 79 s each on one shared H100.", "r²SCAN+rVV10 relaxations of a coverage's candidates in our DFT code, with other functionals' single points (149 atoms): 3,213 s on 16 vCPUs (AMD EPYC).", "r²SCAN+rVV10 relaxations of the surfaces that products leave behind, in our DFT code, with other functionals' single points (144 atoms): 2,291 s on 16 vCPUs (Intel Xeon).", "HSE06 single points in our DFT code, from r²SCAN+rVV10's states (149 atoms): 95 s on one H100."]}